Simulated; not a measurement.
{"formula": "HfFeIrAl", "space_group": "F-43m", "property": "second-order optical susceptibility", "method": {"name": "r²SCAN perturbation theory to third order, for the electrons at low frequency with the ions held", "program": "The DFT code, with our own scripts for the figures over directions", "known_error": "The error of these figures isn't known, since our tests against measurement counted no such run."}, "notes": ["The response has local fields but no excitons, and keeps r²SCAN's own gap, which is about 0.5 eV on its k-mesh, though a mesh can miss the band edges.", "A direction in square brackets is a lattice vector's.", "The values leave out spin–orbit coupling.", "The remaining notes are on the crystal's structure and ground state.", "r²SCAN puts the magnetic metals Cr, Fe and Co too low in energy beside many of their compounds, so one that has been made can seem unstable, most of all where that element is among its competing phases.", "In an intermetallic compound, boride, carbide or silicide of a transition metal, the gap in r²SCAN can be too wide as well as too narrow."], "caution": "Some of these results are doubtful; see the notes after them.", "structure": {"cell": {"a": 6.146}, "sites": [["Hf", "4a", 0, 0, 0], ["Fe", "4c", 0.25, 0.25, 0.25], ["Ir", "4d", 0.75, 0.75, 0.75], ["Al", "4b", 0.5, 0.5, 0.5]], "relaxed_in": "r²SCAN", "starting_structure": "a calculated one from the Open Quantum Materials Database"}, "values": {"powder_d_pm_per_V": null, "largest_d_with_pump_and_harmonic_polarised_alike_pm_per_V": null}, "ground_state": {"method": "r²SCAN", "program": "dft", "energy_above_hull_meV_per_atom": 50, "magnetic_order": "none"}, "notes_on_the_results": {"notes": ["This run failed a check, so its figures are only in these notes, as calculated, and aren't given as values. In r²SCAN the least direct gap is only 0.56 eV, under our limit of 0.7 eV, below which a response of third order depends strongly on the gap, and may not be converged.", "d = χ⁽²⁾/2 in pm/V, with x, y and z along a, b and c: d₁₄ = +0.35, and symmetry gives the rest.", "Kurtz and Perry's root mean square over orientations, as for a powder, is 0.30 pm/V. With the pump and its harmonic polarised alike, d reaches 0.40 pm/V, along [111].", "The electrons' refractive index at low frequency is 5.366. Miller's ratio, the powder's d over the cube of the mean susceptibility of 27.8, is 0.000 pm/V."]}, "run_times": {"this_property": ["r²SCAN DFPT Raman tensors and χ⁽²⁾ with their ground state (4 atoms, 6×6×6 k-mesh, 14×14×14 k-mesh for the density and further k-points of its own for the field's response): 9.9 min on 16 vCPUs (AMD EPYC)."]}}